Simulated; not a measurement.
{"title": "Sn in place of Al, by its depth in AlN(11-20)", "sort": "surface segregation", "process": "epitaxy on AlN from the vapour, or its doping, pretreatment or contamination", "equation": "Sn (deep) + Al (shallow) → Sn (shallow) + Al (deep)", "surface": "AlN(11-20): the unreconstructed a-plane. It is clean.", "series": [{"series": "surface segregation, as the dopant changes (its sublattice: cation sites; crystal: AlN; face: (11-20); cover: none)", "what_changes": "the dopant", "here": "Sn"}, {"series": "surface segregation, as the crystal changes (dopant: Sn; its sublattice: cation sites; face: (11-20); cover: none)", "what_changes": "the crystal", "here": "AlN"}, {"series": "surface segregation, as the face changes (dopant: Sn; its sublattice: cation sites; crystal: AlN; cover: none)", "what_changes": "the face", "here": "(11-20)"}], "method": {"slab": "The slab has 8 atomic layers, and was built at the bulk's r²SCAN+rVV10 lattice constants. Its lowest layer is held, as is the underside's ending of H. The top's reconstruction and cover were chosen, and weren't tested against others. The dopant was relaxed from the lattice's sites, and from those with four neighbours in the lattice also with one bond stretched. No other form, such as an interstitial, was searched for. For this record DFT relaxed all but the 32 held atoms of the slab's 144 (Al₆₃SnN₆₄H₁₆), in a periodic cell of 10.75 by 9.95 Å at 90° (1.07 nm²) that is 25 Å high. Any DFT that went into making the slab beforehand, as for its lattice constants, was done in our DFT code, another plane-wave PAW code.", "dft": "Plane-wave PAW DFT in VASP 6.6.1, with a cutoff of 500 eV, a 2×2 mesh of k-points shifted from Γ by 0.5 and 0.5 of a step, Gaussian smearing of 0.02 eV and a dipole correction. The PAW datasets are VASP's Al, H_GW, N_GW_new and Sn_d, whose projectors are applied in real space on slabs. Structures were converged on r²SCAN+rVV10's own forces, to 0.03 eV/Å unless a doubt says otherwise, by our optimiser, in which a learned potential only chooses the next point. Each energy is then a single point from a fresh start, with its total moment held at a whole number. Where a closed shell on a slab had orbitals that polarise easily, or a narrow gap, a start with opposed moments was tried too, and a triplet if that won, if the gap was narrow or, in r²SCAN+rVV10, if one atom had filled and empty levels close together. A molecule with a small gap was tried at other total moments. Other methods began from r²SCAN+rVV10's moments, and on a slab kept an open shell's total. The lowest state is given, and that search can miss a lower one. The values in HSE06-D3(BJ), rev-vdW-DF2 and RPBE are such single points on r²SCAN+rVV10's structures, and not those methods' own minima or saddles. RPBE has no dispersion term, so can put a state that dispersion binds, as it does a large adsorbed molecule, far too high. Short launches in RPBE start each run, seed its spins, and print the charges of r²SCAN+rVV10's orbitals, which they then hold still. Their energies and forces, of which VASP can warn, aren't used.", "search": "Each slab was relaxed by DFT from the built lattice, with no search for rebuilt forms, so a lower form may exist."}, "known_errors": ["This sort of step missed our check against measurements. Against 6 measured segregation enthalpies on Si(001) and Ge(001), r²SCAN+rVV10 was off by 0.29 eV on average (53% of their mean size), and too low in 4. On the same structures the error was 0.30 eV (53%) in HSE06-D3(BJ), 0.26 eV (47%) in rev-vdW-DF2, 0.28 eV (51%) in RPBE. Of 9 differences over 0.3 eV between those cases, r²SCAN+rVV10 had the right sign in 8, and was off by 0.39 eV (72%) on average. The references are all one laboratory's, from growth that may not have reached equilibrium, and no compound was checked. These checks, and any counts of repeated searches, are from calculations in our DFT code, another code. On our DFT code's structures for 81 cases, VASP's barriers and energies differed from that code's by a mean 0.016 eV in r²SCAN+rVV10 (1.4% of their mean size), by 0.009 eV or less in HSE06-D3(BJ) and RPBE (under 1%), and by 0.031 eV in rev-vdW-DF2 (3%). In the 38 quickest of 64 cases that were repeated whole, r²SCAN+rVV10's values differed by a median 0.013 eV (1%). But three of those searches ended with another path or site, and had values up to fourfold, or 1.5 eV, apart.", "In our DFT code, a finer k-mesh moved barriers and reaction energies by under 0.01 eV on average (under 1%), and by 0.17 eV at most.", "Segregation energies can depend more on the k-mesh than that average, where the dopant gives a carrier. A dopant can also give its carrier to the surface's own states, and its energy then needn't have levelled off by the deep reference's layer. Those tests were in our DFT code.", "Energies are electronic ones, extrapolated to no smearing, with no zero-point, thermal or entropy terms and no spin–orbit coupling. They hold for this slab and coverage, and the slab's size wasn't varied for this case."], "doubts": ["Some of these results are doubtful; see the notes after them."], "values": [{"quantity": "segregation energy to the top atomic layer", "definition": "The neutral slab's energy with the Sn atom there, less that with it in the fifth atomic layer, so it's negative where the shallower site is favoured. There is one Sn atom to 107 Å² of the face, so neither state is the dilute bulk's.", "eV": {"r²SCAN+rVV10": -3.15, "HSE06-D3(BJ)": -3.1, "rev-vdW-DF2": -3.04, "RPBE": -3.12}, "agreement": "The slab's 3 methods with dispersion agree on the sign, and span 0.11 eV, or 3% of r²SCAN+rVV10's value. RPBE, without dispersion, has the same sign as r²SCAN+rVV10."}, {"quantity": "segregation energy to the second atomic layer", "definition": "As for the value before, at this site.", "eV": {"r²SCAN+rVV10": -0.74, "HSE06-D3(BJ)": -0.74, "rev-vdW-DF2": -0.68, "RPBE": -0.71}, "agreement": "The slab's 3 methods with dispersion agree on the sign, and span 0.06 eV, or 8% of r²SCAN+rVV10's value. RPBE, without dispersion, has the same sign as r²SCAN+rVV10."}, {"quantity": "segregation energy to the third atomic layer", "definition": "As for the value before, at this site.", "eV": {"r²SCAN+rVV10": -0.6, "HSE06-D3(BJ)": -0.6, "rev-vdW-DF2": -0.54, "RPBE": -0.54}, "agreement": "The slab's 3 methods with dispersion agree on the sign, and span 0.06 eV, or 10% of r²SCAN+rVV10's value. RPBE, without dispersion, has the same sign as r²SCAN+rVV10."}, {"quantity": "segregation energy to the fourth atomic layer", "definition": "As for the value before, at this site.", "eV": {"r²SCAN+rVV10": -0.16, "HSE06-D3(BJ)": -0.18, "rev-vdW-DF2": -0.13, "RPBE": -0.13}, "agreement": "The slab's 3 methods with dispersion agree on the sign, and span 0.05 eV, or 31% of r²SCAN+rVV10's value. RPBE, without dispersion, has the same sign as r²SCAN+rVV10."}], "notes": ["HSE06-D3(BJ)'s exact exchange is on VASP's coarser grid (PRECFOCK = Fast). "], "states": {"about": "All of these are r²SCAN+rVV10's, unless a key names another method. An atom's number is its place in the cell, and a bonded neighbour is any atom within about 1.3 times the sum of the covalent radii, which at a saddle can be a mere contact. An atom's moment is that within its Voronoi cell. A slab's gap and edges are those of the whole thin slab at its k-points, surface states and underside included, so they aren't the material's own. Those points omit Γ, so they can overstate even the slab's gap, and serve only to compare states. The dipole is the whole cell's, and is positive where its positive end is on top. Bader's charges are from VASP's smooth valence density, in basins that critic2 found, and in tests lay up to 0.23 e from those of our DFT code (about 6% of Si's, and 10% of H's). ", "each": [{"state": "Sn in the top atomic layer", "formula": "Al₆₃SnN₆₄H₁₆", "forms_relaxed_by_dft": 1, "bonded_neighbours_Å": {"Sn10": "N12 2.05, N7 2.07, N24 2.17"}, "bader_charges_e": {"Sn10": 1.49}, "moments_muB": {"cell": 1.0, "Sn10": 0.55, "N12": 0.13, "N7": 0.12}, "gap_eV": {"r²SCAN+rVV10": 1.26, "HSE06-D3(BJ)": 1.84}, "band_edges_from_the_vacuum_eV": {"r²SCAN+rVV10": {"highest_filled": -5.22, "lowest_empty": -3.95}, "HSE06-D3(BJ)": {"highest_filled": -5.53, "lowest_empty": -3.69}}, "dipole_e_Å": 0.77, "positions_Å": "N7 4.38 4.31 18.20; Sn10 6.34 4.94 18.50; N12 6.27 6.96 18.18; N24 7.20 4.36 16.59"}, {"state": "Sn in the second atomic layer", "formula": "Al₆₃SnN₆₄H₁₆", "forms_relaxed_by_dft": 2, "bonded_neighbours_Å": {"Sn22": "N4 2.02, N24 2.05, N20 2.05, N36 2.11"}, "bader_charges_e": {"Sn22": 1.95}, "moments_muB": {"cell": 1.0, "Al10": 0.6}, "gap_eV": {"r²SCAN+rVV10": 0.8, "HSE06-D3(BJ)": 1.19}, "band_edges_from_the_vacuum_eV": {"r²SCAN+rVV10": {"highest_filled": -3.45, "lowest_empty": -2.65}, "HSE06-D3(BJ)": {"highest_filled": -3.57, "lowest_empty": -2.38}}, "dipole_e_Å": 0.5, "positions_Å": "N4 6.12 1.70 18.35; N20 9.09 1.85 16.66; Sn22 7.15 2.51 16.82; N24 7.18 4.55 16.63; N36 6.25 1.88 15.02"}, {"state": "Sn in the third atomic layer", "formula": "Al₆₃SnN₆₄H₁₆", "forms_relaxed_by_dft": 2, "bonded_neighbours_Å": {"Sn42": "N24 2.03, N39 2.04, N44 2.06, N56 2.07"}, "bader_charges_e": {"Sn42": 1.96}, "moments_muB": {"cell": 1.0, "Al10": 0.64}, "gap_eV": {"r²SCAN+rVV10": 0.88, "HSE06-D3(BJ)": 1.24}, "band_edges_from_the_vacuum_eV": {"r²SCAN+rVV10": {"highest_filled": -3.43, "lowest_empty": -2.55}, "HSE06-D3(BJ)": {"highest_filled": -3.54, "lowest_empty": -2.3}}, "dipole_e_Å": 0.32, "positions_Å": "N24 7.25 4.32 16.83; N39 4.35 4.34 15.06; Sn42 6.29 4.95 15.16; N44 6.28 7.01 15.06; N56 7.22 4.35 13.41"}, {"state": "Sn in the fourth atomic layer", "formula": "Al₆₃SnN₆₄H₁₆", "forms_relaxed_by_dft": 2, "bonded_neighbours_Å": {"Sn54": "N36 2.02, N52 2.03, N68 2.05, N56 2.06"}, "bader_charges_e": {"Sn54": 1.98}, "moments_muB": {"cell": 1.0, "Al6": 0.61}, "gap_eV": {"r²SCAN+rVV10": 0.65, "HSE06-D3(BJ)": 0.99}, "band_edges_from_the_vacuum_eV": {"r²SCAN+rVV10": {"highest_filled": -3.26, "lowest_empty": -2.62}, "HSE06-D3(BJ)": {"highest_filled": -3.35, "lowest_empty": -2.35}}, "dipole_e_Å": 0.12, "positions_Å": "N36 6.20 1.84 15.22; N52 9.11 1.85 13.51; Sn54 7.18 2.47 13.57; N56 7.17 4.53 13.51; N68 6.22 1.87 11.86"}, {"state": "Sn in the fifth atomic layer", "formula": "Al₆₃SnN₆₄H₁₆", "forms_relaxed_by_dft": 2, "bonded_neighbours_Å": {"Sn74": "N56 2.02, N71 2.04, N88 2.05, N76 2.06"}, "bader_charges_e": {"Sn74": 1.97}, "moments_muB": {"cell": 1.0, "Al10": 0.59}, "gap_eV": {"r²SCAN+rVV10": 0.5, "HSE06-D3(BJ)": 0.81}, "band_edges_from_the_vacuum_eV": {"r²SCAN+rVV10": {"highest_filled": -3.24, "lowest_empty": -2.74}, "HSE06-D3(BJ)": {"highest_filled": -3.3, "lowest_empty": -2.49}}, "dipole_e_Å": -0.06, "positions_Å": "N56 7.23 4.33 13.66; N71 4.33 4.34 11.96; Sn74 6.27 4.96 12.00; N76 6.27 7.02 11.96; N88 7.22 4.35 10.29"}]}, "notes_on_the_results": {"doubts": ["In the deep reference an unpaired carrier is trapped on Al10, 6.3 Å from the dopant. So that is no neutral dopant in the bulk, and each value depends on the reference's depth, through the two charges' attraction."]}, "run_times": ["r²SCAN+rVV10 relaxation in VASP, with the learned potential PET-MAD choosing the steps, 9 runs (144 atoms): 2,181 to 6,340 s each on 32 vCPUs (AMD EPYC).", "r²SCAN+rVV10 single point in VASP, after a rough start in RPBE, 9 runs (144 atoms): 478 to 952 s each on 32 vCPUs (AMD EPYC, Intel Xeon).", "rev-vdW-DF2 single point in VASP, after a rough start in RPBE, 5 runs (144 atoms): 383 to 597 s each on 32 vCPUs (AMD EPYC).", "RPBE single point in VASP, after a rough start in RPBE, 5 runs (144 atoms): 250 to 372 s each on 32 vCPUs (AMD EPYC, Intel Xeon).", "HSE06-D3(BJ) single point in VASP, after a rough start in RPBE, 5 runs (144 atoms): 3,805 to 7,685 s each on 32 vCPUs (AMD EPYC, Intel Xeon)."]}